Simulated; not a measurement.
{"formula": "Zr6GaTe", "space_group": "I4/mmm", "property": "relaxed structure and formation energy", "method": {"name": "r²SCAN", "program": "dft", "known_error": "On alloys and other crystals with few anions or none in our tests, it missed measured formation enthalpies by 0.05 eV per atom and volumes by 1.5% on average. Its competing phases and elements may have used any of our builds. Put on one zero, their energies agreed within 0.13 meV per atom in nine of ten, but about one magnetic run in fifty ended in another state."}, "notes": ["A learned potential took the relaxation's first steps, and DFT finished it. No distortion of lower symmetry was looked for, except any that an order of spins or orbitals brings, so the crystal may be unstable against one.", "The values with spin–orbit coupling rest on a further run, with no atom moved. All the others leave it out.", "The hull is built from a list of measured and predicted phases of these elements, in the same method. Most of those were relaxed by a learned potential and then loosely by DFT, which in a few left the potential's cell as it was.", "In our tests the cohesive energies of 22 transition metals missed by 0.4 eV per atom on average, and a compound carries its elements' errors in proportion.", "The states at the Fermi level are averaged over about 0.1 eV.", "A label such as Zr1 counts that element's sites, in the structure's order.", "Our list of phases has no other structure of this formula, so none was compared."], "values": {"formation_energy_eV_per_atom": -0.372, "energy_above_hull_meV_per_atom": 117, "cohesive_energy_eV_per_atom": 5.28, "band_gap_eV": 0.0, "states_at_fermi_level_per_eV_per_atom": 1.05, "unenhanced_sommerfeld_coefficient_mJ_per_K2_per_mol_of_atoms": 2.47, "density_g_per_cm3": 7.14, "volume_Å3_per_atom": 21.65, "magnetic_order": "none", "formation_energy_with_spin_orbit_eV_per_atom": -0.369, "band_gap_with_spin_orbit_eV": 0.0, "states_at_fermi_level_with_spin_orbit_per_eV_per_atom": 1.05, "dimensions_of_bonding": 3, "is_polar": false, "nearest_neighbours_Å": {"Zr–Ga": 2.99, "Zr–Te": 2.99, "Zr–Zr": 3.0}, "neighbours": {"Zr1": "12 Zr (4 at 3.08, 4 at 3.15 and 4 at 3.66 Å), 1 Ga at 3.17 Å and 1 Te at 3.29 Å", "Zr2": "2 Ga at 2.99 Å, 2 Te at 2.99 Å and 10 Zr at 3.00 to 3.66 Å", "Ga": "10 Zr (8 at 2.99 and 2 at 3.17 Å)", "Te": "10 Zr (8 at 2.99 and 2 at 3.29 Å)"}, "lowest_mixture_of_other_formulas": [{"formula": "Zr6GaTe2", "space_group": "P-62m", "share_of_atoms": 0.562, "formation_energy_eV_per_atom": -0.691, "structure_is_by_analogy": true}, {"formula": "Zr", "share_of_atoms": 0.25}, {"formula": "Zr2Ga", "space_group": "I4/mcm", "share_of_atoms": 0.188, "formation_energy_eV_per_atom": -0.53, "structure_is_from": "the Materials Project"}], "energy_above_that_mixture_meV_per_atom": 117}, "structure": {"cell": {"a": 5.176, "c": 12.934}, "sites": [["Zr", "4e", 0, 0, 0.2453], ["Zr", "8g", 0, 0.5, 0.1159], ["Ga", "2a", 0, 0, 0], ["Te", "2b", 0, 0, 0.5]], "relaxed_in": "r²SCAN", "before_relaxation": {"source": "a calculated one from the Alexandria database", "space_group": "I4/mmm", "cell": {"a": 5.21, "c": 12.835}, "sites": [["Zr", "4e", 0, 0, 0.2453], ["Zr", "8g", 0, 0.5, 0.1178], ["Ga", "2a", 0, 0, 0], ["Te", "2b", 0, 0, 0.5]]}}, "notes_on_the_results": {"notes": ["The formation energy is relative to ω-Zr (lower in r²SCAN than its usual form), α-Ga and trigonal Te.", "No lower state came from starting with parallel or opposed spins. The first, coarse run had moments, which died in the relaxation."]}, "run_times": {"relaxation_and_ground_state": ["The learned potential PET-MAD, first guess at the structure, which DFT may not use (8 atoms): 11 s on 4 vCPUs (AMD EPYC).", "r²SCAN single point, 15 runs: from 4 s (8 atoms, 256 k-points, light settings) to 65 s (16 atoms, 100 k-points, spin-polarised, light settings) on 4 vCPUs, summing to 5.8 min.", "r²SCAN single point, 2 runs (16 atoms, 128 k-points, spin-polarised, light settings): 18 to 20 s each on 16 vCPUs (Intel Xeon).", "r²SCAN relaxation, 3 runs (8 atoms): from 11 s (512 k-points, 5 steps) to 35 s (200 k-points, spin-polarised, 6 steps) on 16 vCPUs (Intel Xeon), summing to 65 s.", "r²SCAN single point with band energies (8 atoms, 243 k-points, bands at 128 k-points): 29 s on 4 vCPUs (Intel Xeon).", "r²SCAN single point with density of states (8 atoms, 147 k-points, 1,176-point k-mesh for the density of states): 25 s on 4 vCPUs (Intel Xeon).", "r²SCAN+SOC single point with density of states (8 atoms, 147 k-points, 1,176-point k-mesh for the density of states): 19 s on 16 vCPUs (Intel Xeon).", "Together these used 60 vCPU-minutes."]}}